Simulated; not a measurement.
{"formula": "Y3ZnC3", "space_group": "Pmma", "property": "electric field gradients and quadrupole couplings", "method": {"name": "r²SCAN+rVV10", "program": "dft", "known_error": "In our tests on 74 crystals, 83 quadrupole couplings of various elements lay typically 10% from the measured ones, and within 25% four times in five, though small ones can be far off."}, "notes": ["The gradients are for atoms at rest. Vzz is the tensor's principal value of largest size. A coupling is the size of eQVzz/h, for the isotope's tabulated quadrupole moment Q (Stone, IAEA, INDC(NDS)-0833, 2021). A site's number counts its element's sites in the structure's order."], "caution": "Some of these results are doubtful; see the notes after them.", "structure": {"cell": {"a": 7.017, "b": 3.558, "c": 9.926}, "sites": [["Y", "2e", 0.25, 0, 0.0451], ["Y", "4j", 0.0101, 0.5, 0.303], ["Zn", "2e", 0.25, 0, 0.4959], ["C", "2e", 0.25, 0, 0.2895], ["C", "4j", 0.0084, 0.5, 0.934]], "relaxed_in": "r²SCAN+rVV10", "starting_structure": "a calculated one, made by putting other elements into a structure from the Materials Project or the Crystallography Open Database and relaxing it with the learned potential PET-OMat"}, "values": {"sites": {"Y1": {"Vzz_1e21_V_per_m2": -1.45, "asymmetry": 0.43}, "Y2": {"Vzz_1e21_V_per_m2": -5.42, "asymmetry": 0.98}, "Zn": {"Vzz_1e21_V_per_m2": -11.0, "asymmetry": 0.06, "Vzz_axis": "along c (towards a neighbouring C)", "isotope": "67Zn", "quadrupole_coupling_size_MHz": 32.4, "highest_NQR_line_MHz": 9.7}, "C1": {"Vzz_1e21_V_per_m2": 0.8, "asymmetry": 0.41}, "C2": {"Vzz_1e21_V_per_m2": -4.95, "asymmetry": 0.01}}}, "ground_state": {"method": "r²SCAN+rVV10", "program": "dft", "energy_above_hull_meV_per_atom": 28, "magnetic_order": "none"}, "notes_on_the_results": {"notes": ["At Y1, Y2, C1 and C2, a coarser mesh of k-points may change the gradient by up to a quarter, or by 0.04 × 10²¹ V/m² where it is small.", "Where the asymmetry is near 1, Vzz's sign and axis say little."]}, "run_times": {"this_property": ["r²SCAN+rVV10 single point with electric field gradients, 2 runs (14 atoms): 11 s (352 k-points) and 17 s (770 k-points) on 16 vCPUs (AMD EPYC)."]}}